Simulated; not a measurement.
{"formula": "MgCd3Te4", "space_group": "I-42m", "property": "Seebeck coefficient against doping and temperature", "of": {"carriers": "electrons"}, "method": {"name": "Boltzmann equation at a constant relaxation time, on r²SCAN's bands with spin–orbit coupling and without rVV10", "program": "The DFT code and BoltzTraP2 26.3.1"}, "notes": ["BoltzTraP2 interpolated the bands from 126 k-points that symmetry leaves distinct, and misses further points near the edges by about 1 meV.", "Each mass is that of one parabolic band with as many electrons and the same conductivity or Seebeck coefficient.", "The values without an axis are for grains of all orientations side by side.", "While one sign of carrier conducts, the coefficient depends on how the relaxation time changes with energy, and not on its length. The second set of values has scattering in proportion to the density of states, which in doped crystals missed measurements by more, nearly always falling short, and sometimes had the wrong sign.", "Doping only moves the Fermi level in the static crystal's bands, which is crude at 10²¹ per cm³. Phonon drag and polarons are left out, and whether the crystal can be so doped or so heated isn't calculated.", "The remaining notes are on the crystal's structure and ground state.", "The gap in r²SCAN+rVV10 is typically 20 to 30% too narrow, by our tests.", "With spin–orbit coupling a gap in r²SCAN+rVV10 is usually too narrow, so it needn't be nearer the real one than the gap without."], "caution": "Some of these results are doubtful; see the notes after them.", "values": {"net_doping_per_cm3": [1e+18, 1e+19, 1e+20, 1e+21], "seebeck_coefficient_microvolt_per_K": {"300 K": [-233, -82, -23, null], "600 K": [-324, -147, -47, null], "900 K": [-382, -196, -75, null]}, "seebeck_coefficient_with_scattering_by_density_of_states_microvolt_per_K": {"300 K": [-183, -47, -3, null], "600 K": [-266, -95, -6, null], "900 K": [-318, -134, -12, null]}, "seebeck_coefficient_by_axis_microvolt_per_K": {"a": {"300 K": [-234, -82, -23, null], "600 K": [-324, -147, -47, null], "900 K": [-382, -196, -76, null]}, "c": {"300 K": [-233, -82, -23, null], "600 K": [-324, -147, -47, null], "900 K": [-381, -196, -73, null]}}, "conductivity_over_relaxation_time_1e18_per_ohm_m_s": {"300 K": [0.21, 1.9, 12, null], "600 K": [0.19, 1.8, 12, null], "900 K": [0.17, 1.6, 12, null]}, "conductivity_over_relaxation_time_by_axis_1e18_per_ohm_m_s": {"a": {"300 K": [0.21, 1.9, 12, null], "600 K": [0.19, 1.8, 12, null], "900 K": [0.17, 1.6, 12, null]}, "c": {"300 K": [0.2, 1.8, 12, null], "600 K": [0.18, 1.7, 12, null], "900 K": [0.17, 1.6, 11, null]}}, "undoped_seebeck_coefficient_microvolt_per_K": {"900 K": -514}, "undoped_seebeck_coefficient_with_scattering_by_density_of_states_microvolt_per_K": {"900 K": -793}, "undoped_seebeck_coefficient_by_axis_microvolt_per_K": {"a": {"900 K": -518}, "c": {"900 K": -508}}, "undoped_conductivity_over_relaxation_time_1e18_per_ohm_m_s": {"900 K": 0.00067}, "undoped_conductivity_over_relaxation_time_by_axis_1e18_per_ohm_m_s": {"a": {"900 K": 0.00067}, "c": {"900 K": 0.00065}}, "undoped_carriers_of_each_sign_per_cm3": {"900 K": 3100000000000000.0}, "fermi_level_above_the_conduction_band_bottom_eV": {"300 K": [0.0, 0.12, 0.45, null], "600 K": [-0.06, 0.1, 0.45, null], "900 K": [-0.15, 0.06, 0.43, null]}, "conductivity_mass_in_electron_masses": {"300 K": [0.14, 0.15, 0.23, null], "600 K": [0.15, 0.16, 0.23, null], "900 K": [0.16, 0.17, 0.24, null]}, "seebeck_mass_in_electron_masses": {"300 K": [0.13, 0.13, 0.16, null], "600 K": [0.13, 0.14, 0.17, null], "900 K": [0.14, 0.14, 0.19, null]}, "highest_power_factor_over_relaxation_time_1e10_W_per_m_K2_s": {"300 K": 1.4, "600 K": 3.8, "900 K": 7.0}, "doping_at_that_power_factor_per_cm3": {"300 K": 4e+18, "600 K": 1e+19, "900 K": 1e+20}, "seebeck_coefficient_at_that_power_factor_microvolt_per_K": {"300 K": -136, "600 K": -135, "900 K": -69}, "with_a_coefficient_of_at_least_100_microvolt_per_K": {"highest_power_factor_over_relaxation_time_1e10_W_per_m_K2_s": {"900 K": 6.9}, "doping_at_that_power_factor_per_cm3": {"900 K": 3e+19}, "seebeck_coefficient_at_that_power_factor_microvolt_per_K": {"900 K": -132}}, "gap_of_these_bands_eV": 1.43}, "structure": {"cell": {"a": 6.497, "c": 12.993}, "sites": [["Mg", "2a", 0, 0, 0], ["Cd", "2b", 0, 0, 0.5], ["Cd", "4d", 0, 0.5, 0.25], ["Te", "8i", 0.2472, 0.2472, 0.1237]], "relaxed_in": "r²SCAN+rVV10", "starting_structure": "a calculated one from the Alexandria database"}, "ground_state": {"method": "r²SCAN+rVV10", "program": "dft", "energy_above_hull_meV_per_atom": 2, "magnetic_order": "none"}, "notes_on_the_results": {"notes": ["The bands have a gap of 1.43 eV, against a gap of 1.69 eV without spin–orbit coupling.", "Within 0.3 eV of their bottom, the conduction bands have minima at Γ (one valley).", "The undoped values hang on the gap, and the coefficient above all on the assumption that electrons and holes have the same relaxation time. At 900 K they hold only for a perfect crystal, since a real one's defects can outnumber so few carriers. At 900 K the coefficient can be tens of μV/K off, since the sums count no state over 18 kT from the Fermi level. At 300 and 600 K the gap is too wide for the sums to give them.", "A null Seebeck coefficient at one doping is where the Fermi level would lie over 0.5 eV beyond the gap, which wasn't calculated.", "The highest power factor is sought among the dopings of 10¹⁷ to 10²¹ per cm³ that give the coefficient the carriers' own sign, and leave the Fermi level within 0.5 eV of the gap. At 900 K it is still rising at one of those limits. At 900 K its coefficient is under 100 μV/K in size, so the carriers' own conduction of heat would leave a poor thermoelectric."], "on_the_method": {"known_error": "In our only tests with gaps over 1 eV in r²SCAN, on three oxides and TiCoSb, whose gaps reach 2.2 eV, it fell short of all 14 measured coefficients, typically by a third."}}, "run_times": {"this_property": ["r²SCAN single point, 2 runs (8 atoms): 9 s (32 k-points) and 12 s (147 k-points) on 4 vCPUs (AMD EPYC).", "r²SCAN single point with band energies, 2 runs (8 atoms, 32 k-points): 8 s (bands at 10 k-points) and 14 s (bands at 39 k-points) on 4 vCPUs (AMD EPYC).", "r²SCAN+SOC single point with band energies, 4 runs (8 atoms, 32 k-points): from 13 s (bands at 17 k-points) to 27 s (bands at 70 k-points) on 16 vCPUs (AMD EPYC), summing to 82 s.", "BoltzTraP2, band interpolation and Boltzmann transport (8 atoms, 14 bands, 126 irreducible k-points): 7 s on 4 vCPUs (AMD EPYC).", "BoltzTraP2, band interpolation and search for valleys (8 atoms, 14 bands, 126 irreducible k-points): 6 s on 4 vCPUs (AMD EPYC).", "Together these used 26 vCPU-minutes."]}}